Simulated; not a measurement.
{"subject": "SnO₂ with Nb on 2.08% of the Sn sites (5.7×10²⁰ cm⁻³)", "series": ["Dopants on 2.08% of the Sn sites of SnO₂ (5.7×10²⁰ cm⁻³)", "Nb on Sn in SnO₂"], "host": {"name": "SnO₂", "space_group": "P4_2/mnm", "conventional_vectors_ang": {"a": [4.759, 0.0, 0.0], "b": [0.0, 4.759, 0.0], "c": [0.0, 0.0, 3.201]}, "about": "Its lattice was relaxed beforehand in our DFT code, with r²SCAN.", "conduction_edge_at": "Γ", "valence_edge_at": "Γ"}, "cell": {"about": "One neutral dopant in a periodic cell with the undoped lattice, so the dopants form an ordered array, all of them substitutional, with no pairs, clusters or compensating defects. It doesn't show whether so much can be dissolved, or how much of it would be active in a real sample. In particular, one neutral dopant can't form a negative DX centre by taking another's electron.", "formula": "Sn47O96Nb", "nearest_dopants_apart_ang": 13.5, "vectors_ang": [[-9.519, 9.519, 0.0], [-9.519, -9.519, 0.0], [9.519, 0.0, 9.603]]}, "structure": {"method": "r²SCAN in VASP 6.6.1 (our patched build), on a k-mesh of 3×3×3, through Γ, with our own optimiser. PBEsol first relaxed 6 starts with no symmetry in a cell of 72 atoms: the dopant on its site, with its neighbours moved out or in, with a bond broken in either of two ways, and shaken. r²SCAN then relaxed the lowest few there, each with the symmetry that it nearly had, and the best once more with no symmetry and a bond stretched. The lowest, and up to three others that might be lower at this concentration, were then relaxed in this cell. A form with less symmetry is taken only if it's lower by about 0.03 eV. In r²SCAN, a dopant whose valence differs from the replaced atom's began with a moment, and unless one is given lost it, or was lower without it. A hybrid's own relaxation, which wasn't run, might trap a carrier that this leaves free.", "site": "Sn site, beside 6 O", "point_group": "mmm", "keeps_the_site's_symmetry": true, "dopant's_move_ang": 0.0, "bonds_ang": ["O 1.996", "O 1.996", "O 1.996", "O 1.996", "O 2.005", "O 2.005"], "the_replaced_atom's_bonds_ang": ["O 2.058", "O 2.058", "O 2.067", "O 2.067", "O 2.067", "O 2.067"], "atoms_near_the_dopant_ang": ["Nb 0.000 0.000 0.000", "O -0.907 0.907 -1.530", "O -0.907 0.907 1.530", "O 0.907 -0.907 -1.530", "O 0.907 -0.907 1.530", "O 1.418 1.418 0.000", "O -1.418 -1.418 0.000", "Sn 0.000 0.000 3.215", "Sn 0.000 0.000 -3.215", "O -3.304 1.455 0.000", "O -1.455 3.304 0.000", "O 1.455 -3.303 0.000", "O 3.303 -1.455 0.000", "Sn 2.387 2.387 1.604", "Sn -2.387 -2.387 1.604", "Sn -2.387 -2.387 -1.604", "Sn 2.387 2.387 -1.604", "Sn -2.392 2.392 -1.597", "Sn -2.392 2.392 1.597", "Sn 2.392 -2.392 -1.597", "Sn 2.392 -2.392 1.597", "O 1.445 1.445 3.185", "O -1.445 -1.445 3.185", "O -1.445 -1.445 -3.185", "O 1.445 1.445 -3.185"]}, "bands": {"method": "Each method is a self-consistent run in VASP 6.6.1 (our patched build) on the structure above, with a Gaussian smearing of 0.08 eV and no spin–orbit coupling. Our own script unfolds its orbitals by projecting them on the host's Bloch states. A doped cell's band edge is where most of the weight of the host's edge state has gone, so the dopant's own states may lie in the gap beyond it. Where the dopant splits degenerate states, an edge or valley is the mean of those that fold onto one k-point of the cell. Changes are from the same cell with no dopant, and an edge's own shift is against the mean potential at the cores of the host's atoms beyond the dopant's neighbours. A share on an atom is that of the weight within all the atoms' spheres. Carriers count as free where over half of their orbital (or 35%, if that gives a whole number of them) lies on the host's few states nearest the edge, or nearly all on its nearest dozen, and the edge itself holds some. Two filled orbitals that share one such state evenly count as one. The plane waves reach 430 eV, with the PAW files Nb_sv, O_GW and Sn_d. The undoped host's Fermi surface for that many carriers comes from fine k-meshes of its primitive cell, in the same method, at 0 K, and gives the rigid bands' values. The unfolded band's shift and slope at one pair of k-points then give the values with the dopant, and those with the same carriers in a uniform background in its place. Those points lie away from the array's Bragg planes, on HSE06's surface for the nearest of 0.5, 1, 2 or 3 carriers in the cell. An ordered array also slows an orbital just by mixing in the host's states that it folds nearby, as a random alloy wouldn't. So the slope is divided by that which the same mixture of up to 14 of the nearest would have in the rigid bands. The Fermi level and the edges keep the array's repulsion between those states, except among nearly level ones, whose mean is taken. The optical mass is ne²/ε₀ωp², with ωp unscreened, so a measured plasma edge lies lower by about √ε∞. It has no enhancement by phonons. None of these functionals has the carriers' dynamical screening, which narrows a real doped crystal's gap, and only the hybrid has part of their exchange. The absorption edge is the lowest vertical transition that the carriers don't block, whether or not it's allowed, with no excitons or band tails. The band that holds no carriers is taken to shift as its edge does. The array folds host states near the conduction edge onto each other, and the dopant's self-consistent potential mixes them. The scattering potential is the root-mean-square matrix element between those that first become nearly level, about 1.07 eV from the edge and 0.57 Å⁻¹ apart, times the cell's volume. Where a second band is nearly level at the same wavevector, the mean includes the element with it too, which may be zero by symmetry. In the Born approximation the rate of scattering between them goes as its square. It isn't a mobility, and says nothing of scattering between other states. It's left out where the dopant mixes them strongly with further levels. Levels are from the doped cell's valence edge, and their ranges are over the k-points that were run. The dopant's own are the states with over a quarter of their weight on it, within the energies that were looked at.", "known_error": "The masses missed our check against measured plasma energies: for 10 pairs of host and dopant, HSE06's median error was 32%, and the meta-GGAs' 19 to 34%. In HSE06, Mo in In₂O₃ got no mass, and counts as a miss. P in Ge was within 1%, Sn in In₂O₃ about 10% too light, C in GaAs 45% too heavy, and Nb in SrTiO₃ 65% too light. Two labs' masses for Al in ZnO themselves differ by a factor of 1.8. The rise of the absorption edge, or of the Fermi level over the valence edge, missed our check: for 10 donors in oxides and GaN, HSE06's was always above the measured one, by a median of 0.24 eV, or 82%, and the meta-GGAs' by 0.23 to 0.29 eV. It had the right order in 39 of the 41 pairs of one lab's samples that differ by over 0.05 eV. The gap's narrowing by carriers missed our check: for Si in β-Ga₂O₃ and Zn in GaAs, HSE06 gave only about 12% of that inferred from measurements, and the meta-GGAs about 5%. Which of a dopant's carriers are bound, and its own levels, weren't checked against measurements, and one dopant in a cell can't be a mixture of charge states. Mo on 6.25% of In₂O₃'s In sites has no free electrons here in HSE06, though measured Mo-doped films have 2 to 5×10²⁰ cm⁻³. In our tests on F in ZnO and Al in Si, a cutoff of 620 eV with finer grids moved the meta-GGAs' change of gap, Fermi level and mass by at most 1%. For Al in 54 atoms of Si, a finer k-mesh moved HSE06's by 3%, 1% and under 1%. The array's shape matters. For 147 dopants in two shapes of cell, scaled to one concentration, r²SCAN's change of gap differed by a median of 0.012 eV (28% of it), and for one in ten by over 0.04 eV, or more than its own size. Between two shapes of cell, for 120 donors and acceptors in r²SCAN, the dopant's effect on the Fermi level differed by a median of 0.006 eV (2% of its depth), and for one in ten by over 0.04 eV (9%). Its effect on the mass differed by under 4% of the mass for nine in ten.", "r²SCAN, a meta-GGA": {"k_mesh": "3×3×3, through Γ", "outcome": "States that aren't host-like lie at the Fermi level and pin it, so each dopant gives about 0.88 free electrons to the host's conduction band, or 5.1×10²⁰ cm⁻³. That is our estimate of what the band holds once it has one Fermi level with those states, whose own levels are held fixed. The run's coarse k-mesh counts 0.98. It's more sensitive still to the dopant's bonds, which are r²SCAN's in every method. ", "undoped_gap_eV": 1.787, "gap_change_eV": 0.065, "conduction_edge": {"shift_eV": 0.046, "weight_kept_percent": 97, "on_the_dopant_percent": 0.5}, "valence_edge": {"shift_eV": -0.019, "weight_kept_percent": 98, "on_the_dopant_percent": 0.0}, "free_electrons": {"with_the_dopant": {"fermi_level_above_the_conduction_edge_eV": 0.813, "fermi_level_above_the_valence_edge_eV": 2.665, "absorption_edge's_rise_eV": 0.995, "optical_mass_in_electron_masses": 0.344, "unscreened_plasma_energy_eV": 1.42}, "undoped_with_rigid_bands": {"fermi_level_above_the_conduction_edge_eV": 0.838, "absorption_edge's_rise_eV": 0.954, "optical_mass_in_electron_masses": 0.335, "optical_mass_by_axis": {"across c": 0.359, "along c": 0.296}, "unscreened_plasma_energy_eV": 1.44, "states_at_the_fermi_level_per_eV_cm3": 1.1e+21}, "rigid_bands'_change_with_spin_orbit_coupling": {"fermi_level's_depth_eV": -0.001, "optical_mass_percent": 0}}, "conduction_band_at_the_level_that_one_electron_for_each_dopant_would_reach": {"slope_over_the_undoped_band's": 0.97, "with_only_the_seven_nearest_put_down_to_the_array": 0.97, "with_the_array's_own_slowing": 0.97, "weight_kept_percent": 97, "on_the_dopant_percent": 0.4, "on_the_replaced_atom_when_undoped_percent": 1.1}, "scattering_potential_for_electrons_eV_ang3": 51.0, "dopant's_own_levels": [{"shell": "d", "lies": "in the conduction band", "mean_eV": 2.69, "range_eV": [2.66, 2.69], "filled_percent": 1, "on_the_dopant_percent": 69}, {"shell": "d", "lies": "in the conduction band", "mean_eV": 2.71, "range_eV": [2.68, 2.72], "filled_percent": 1, "on_the_dopant_percent": 70}, {"shell": "d", "lies": "in the conduction band", "mean_eV": 3.59, "range_eV": [3.38, 3.68], "filled_percent": 0, "on_the_dopant_percent": 68}], "energies_looked_at_eV": [-1.2, 5.4]}, "TASK, a meta-GGA made for band gaps": {"k_mesh": "3×3×3, through Γ", "spin": "It was run without spin.", "outcome": "States that aren't host-like lie at the Fermi level and pin it, so each dopant gives about 0.7 free electrons to the host's conduction band, or 4.0×10²⁰ cm⁻³. That is our estimate of what the band holds once it has one Fermi level with those states, whose own levels are held fixed. The run's coarse k-mesh counts 0.86. It's more sensitive still to the dopant's bonds, which are r²SCAN's in every method. ", "undoped_gap_eV": 2.654, "gap_change_eV": 0.063, "conduction_edge": {"shift_eV": 0.044, "weight_kept_percent": 97, "on_the_dopant_percent": 0.5}, "valence_edge": {"shift_eV": -0.019, "weight_kept_percent": 99, "on_the_dopant_percent": 0.0}, "free_electrons": {"with_the_dopant": {"fermi_level_above_the_conduction_edge_eV": 0.656, "fermi_level_above_the_valence_edge_eV": 3.373, "absorption_edge's_rise_eV": 0.821, "optical_mass_in_electron_masses": 0.344, "unscreened_plasma_energy_eV": 1.27}, "undoped_with_rigid_bands": {"fermi_level_above_the_conduction_edge_eV": 0.674, "absorption_edge's_rise_eV": 0.776, "optical_mass_in_electron_masses": 0.337, "optical_mass_by_axis": {"across c": 0.361, "along c": 0.298}, "unscreened_plasma_energy_eV": 1.28, "states_at_the_fermi_level_per_eV_cm3": 1e+21}}, "conduction_band_at_the_level_that_one_electron_for_each_dopant_would_reach": {"slope_over_the_undoped_band's": 0.98, "with_only_the_seven_nearest_put_down_to_the_array": 0.98, "with_the_array's_own_slowing": 0.96, "weight_kept_percent": 94, "on_the_dopant_percent": 2.1, "mostly_in_its_shell": "d", "on_the_replaced_atom_when_undoped_percent": 1.2}, "scattering_potential_for_electrons_eV_ang3": 57.0, "dopant's_own_levels": [{"shell": "d", "lies": "in the conduction band", "mean_eV": 3.39, "range_eV": [3.37, 3.39], "filled_percent": 9, "on_the_dopant_percent": 70}, {"shell": "d", "lies": "in the conduction band", "mean_eV": 3.41, "range_eV": [3.4, 3.42], "filled_percent": 4, "on_the_dopant_percent": 70}, {"shell": "d", "lies": "in the conduction band", "mean_eV": 4.24, "range_eV": [4.07, 4.34], "filled_percent": 0, "on_the_dopant_percent": 70}], "energies_looked_at_eV": [-1.2, 6.2]}, "LAK, a meta-GGA made for gaps and bonding": {"k_mesh": "3×3×3, through Γ", "spin": "It was run without spin.", "outcome": "States that aren't host-like lie at the Fermi level and pin it, so each dopant gives about 0.74 free electrons to the host's conduction band, or 4.3×10²⁰ cm⁻³. That is our estimate of what the band holds once it has one Fermi level with those states, whose own levels are held fixed. The run's coarse k-mesh counts 0.91. It's more sensitive still to the dopant's bonds, which are r²SCAN's in every method. ", "undoped_gap_eV": 2.185, "gap_change_eV": 0.065, "conduction_edge": {"shift_eV": 0.047, "weight_kept_percent": 97, "on_the_dopant_percent": 0.6}, "valence_edge": {"shift_eV": -0.018, "weight_kept_percent": 99, "on_the_dopant_percent": 0.0}, "free_electrons": {"with_the_dopant": {"fermi_level_above_the_conduction_edge_eV": 0.707, "fermi_level_above_the_valence_edge_eV": 2.957, "absorption_edge's_rise_eV": 0.876, "optical_mass_in_electron_masses": 0.337, "unscreened_plasma_energy_eV": 1.32}, "undoped_with_rigid_bands": {"fermi_level_above_the_conduction_edge_eV": 0.727, "absorption_edge's_rise_eV": 0.832, "optical_mass_in_electron_masses": 0.331, "optical_mass_by_axis": {"across c": 0.355, "along c": 0.292}, "unscreened_plasma_energy_eV": 1.33, "states_at_the_fermi_level_per_eV_cm3": 1e+21}}, "conduction_band_at_the_level_that_one_electron_for_each_dopant_would_reach": {"slope_over_the_undoped_band's": 0.98, "with_only_the_seven_nearest_put_down_to_the_array": 0.98, "with_the_array's_own_slowing": 0.97, "weight_kept_percent": 97, "on_the_dopant_percent": 0.3, "on_the_replaced_atom_when_undoped_percent": 1.2}, "scattering_potential_for_electrons_eV_ang3": 53.0, "dopant's_own_levels": [{"shell": "d", "lies": "in the conduction band", "mean_eV": 2.97, "range_eV": [2.95, 2.98], "filled_percent": 7, "on_the_dopant_percent": 72}, {"shell": "d", "lies": "in the conduction band", "mean_eV": 2.99, "range_eV": [2.97, 3.01], "filled_percent": 3, "on_the_dopant_percent": 69}, {"shell": "d", "lies": "in the conduction band", "mean_eV": 3.84, "range_eV": [3.68, 3.92], "filled_percent": 0, "on_the_dopant_percent": 69}], "energies_looked_at_eV": [-1.2, 5.8]}, "no_result": {"HSE06": "It wasn't run in this cell."}}, "run_times": ["PBEsol relaxation of a doped cell in VASP, 6 runs (72 atoms): 274 to 1,068 s each on 16 vCPUs (AMD EPYC, Intel Xeon).", "r²SCAN relaxation of a doped cell in VASP, 8 runs (72 to 144 atoms): 1,329 to 14,787 s each on 32 vCPUs (AMD EPYC, Intel Xeon).", "r²SCAN bands of the doped cell in VASP (144 atoms): 2,554 s on 32 vCPUs (AMD EPYC).", "r²SCAN bands of the undoped cell in VASP (144 atoms): 1,412 s on 32 vCPUs (AMD EPYC).", "r²SCAN bands of the undoped cell with carriers in a uniform background in VASP (144 atoms): 1,826 s on 32 vCPUs (AMD EPYC).", "TASK bands of the doped cell in VASP (144 atoms): 3,200 s on 32 vCPUs (AMD EPYC).", "TASK bands of the undoped cell in VASP (144 atoms): 2,735 s on 32 vCPUs (Intel Xeon).", "TASK bands of the undoped cell with carriers in a uniform background in VASP (144 atoms): 1,745 s on 32 vCPUs (AMD EPYC).", "LAK bands of the doped cell in VASP (144 atoms): 1,900 s on 32 vCPUs (AMD EPYC).", "LAK bands of the undoped cell in VASP (144 atoms): 1,776 s on 32 vCPUs (Intel Xeon).", "LAK bands of the undoped cell with carriers in a uniform background in VASP (144 atoms): 1,556 s on 32 vCPUs (AMD EPYC).", "r²SCAN stress of the doped cell in VASP (144 atoms): 6,079 s on 32 vCPUs (AMD EPYC).", "r²SCAN stress of the undoped cell in VASP (144 atoms): 2,495 s on 32 vCPUs (Intel Xeon)."]}